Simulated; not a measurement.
{"formula": "V4Cr", "space_group": "R-3m", "property": "plasma frequency and Fermi velocity", "method": {"name": "r²SCAN", "program": "The DFT code and BoltzTraP2 26.3.1", "known_error": "In our tests on 28 metals, its plasma frequencies missed the measured ones by 13% in the median and were mostly too high, most of all in the magnets Fe and FeSn, at 1.7 and 2.6 times the measured."}, "notes": ["BoltzTraP2 interpolated the bands from 6509 irreducible k-points. The sums over the Fermi surface are at 300 K, without spin–orbit coupling. The plasma frequency is Drude's, unscreened. All electrons are taken to have one mean free path λ, which isn't calculated. Correlations that make electrons heavier are left out.", "These are the figures of the magnetic order that is given, and can change much with that order.", "The remaining notes are on the crystal's structure and ground state.", "r²SCAN puts the magnetic metals Cr, Fe and Co too low in energy beside many of their compounds, so one that has been made can seem unstable, most of all where that element is among its competing phases."], "caution": "The crystal's structure or ground state is in some doubt; see the notes after the results.", "values": {"plasma_frequency_eV": 5.37, "rms_fermi_velocity_1e5_m_per_s": 3.52, "resistivity_times_mean_free_path_1e-16_ohm_m2": 6.85, "lowest_plasma_frequency_eV": 5.05, "highest_plasma_frequency_eV": 5.53, "resistivity_times_mean_free_path_along_best_axis_1e-16_ohm_m2": 6.5, "resistivity_times_mean_free_path_along_worst_axis_1e-16_ohm_m2": 7.68, "spin_polarisation_of_current_percent": 27}, "structure": {"cell": {"a": 4.199, "c": 12.702}, "sites": [["V", "6c", 0, 0, 0.1937], ["V", "6c", 0, 0, 0.398], ["Cr", "3a", 0, 0, 0]], "relaxed_in": "r²SCAN", "starting_structure": "a guess, made by putting other elements into another crystal's structure, and relaxing or resizing it with learned potentials"}, "ground_state": {"method": "r²SCAN", "program": "dft", "energy_above_hull_meV_per_atom": 17, "magnetic_order": "ferrimagnetic", "kind_of_order_is_decided_in_this_method": false}, "notes_on_the_results": {"notes": ["The plasma frequency is 5.53 eV in the ab plane and 5.05 along c, with a root mean square of 5.37.", "The resistivity times λ is 6.50 × 10⁻¹⁶ Ω m² in the ab plane and 7.68 along c, with a harmonic mean of 6.85.", "The mean plasma frequency is 4.28 eV for the majority spin and 3.26 eV for the minority spin, which add in squares. In these sums the two spins have 0.52 and 0.63 states per eV and atom, with root-mean-square velocities of 4.16 and 2.89 × 10⁵ m/s. With one relaxation time, the current's spin polarisation is 27%, in favour of the majority spin.", "The remaining notes are on the crystal's structure and ground state.", "The magnetic order is undecided, since the lowest states are too close to rank with confidence. DFT often gives a metal weak moments that the real one lacks, so this one's may not be real."]}, "run_times": {"this_property": ["r²SCAN single point with band energies, 16 runs (5 atoms, 1,600 k-points, spin-polarised): from 8 s (bands at 320 k-points) to 17 s (bands at 1,085 k-points) on 16 vCPUs (AMD EPYC), summing to 3.4 min.", "BoltzTraP2, band interpolation and Boltzmann transport, 4 runs (5 atoms, 12 bands): from 10 s (146 irreducible k-points) to 54 s (2,736 irreducible k-points) on 4 vCPUs, summing to 93 s.", "BoltzTraP2, band interpolation and Boltzmann transport (5 atoms, 12 bands, 6,509 irreducible k-points): 2.5 min on 32 vCPUs (AMD EPYC).", "Together these used 2.3 vCPU-hours."]}}